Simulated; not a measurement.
{"formula": "MgMoO4·H2O", "space_group": "P-1", "property": "electric field gradients and quadrupole couplings", "method": {"name": "r²SCAN", "program": "dft", "known_error": "In our tests on 74 crystals, 83 quadrupole couplings of various elements lay typically 10% from the measured ones, and within 25% four times in five, though small ones can be far off."}, "notes": ["The gradients are for atoms at rest. Vzz is the tensor's principal value of largest size. A coupling is the size of eQVzz/h, for the isotope's tabulated quadrupole moment Q (Stone, IAEA, INDC(NDS)-0833, 2021). A site's number counts its element's sites in the structure's order.", "Our tests had no ²H. Where water or a CH₃, NH₃ or NH₄ group turns, a measured coupling is an average, and can be far smaller.", "The remaining notes are on the crystal's structure and ground state.", "In a wide-gap oxide of Ti, V, Nb, Ta, Mo or W, the gap in r²SCAN is typically 0 to 15% below the measured edge of absorption, by our tests."], "caution": "Some of these results are doubtful; see the notes after them.", "values": {"sites": {"Mg": {"Vzz_1e21_V_per_m2": -0.196, "asymmetry": 0.77, "Vzz_axis": "at 72° to its shortest bond (to O)", "isotope": "25Mg", "quadrupole_coupling_size_MHz": 0.943, "highest_NQR_line_MHz": 0.259}, "Mo": {"Vzz_1e21_V_per_m2": 1.46, "asymmetry": 0.33, "isotope": "95Mo", "quadrupole_coupling_size_MHz": 0.776, "highest_NQR_line_MHz": 0.228}, "O1": {"Vzz_1e21_V_per_m2": 3.08, "asymmetry": 0.03, "isotope": "17O", "quadrupole_coupling_size_MHz": 1.91, "highest_NQR_line_MHz": 0.572}, "O2": {"Vzz_1e21_V_per_m2": 1.92, "asymmetry": 0.63, "isotope": "17O", "quadrupole_coupling_size_MHz": 1.19, "highest_NQR_line_MHz": 0.335}, "O3": {"Vzz_1e21_V_per_m2": -2.5, "asymmetry": 0.81, "isotope": "17O", "quadrupole_coupling_size_MHz": 1.55, "highest_NQR_line_MHz": 0.422}, "O4": {"Vzz_1e21_V_per_m2": -15.2, "asymmetry": 0.73, "isotope": "17O", "quadrupole_coupling_size_MHz": 9.4, "highest_NQR_line_MHz": 2.6}, "O5": {"Vzz_1e21_V_per_m2": 2.39, "asymmetry": 0.82, "isotope": "17O", "quadrupole_coupling_size_MHz": 1.48, "highest_NQR_line_MHz": 0.404}, "H1": {"Vzz_1e21_V_per_m2": 3.88, "asymmetry": 0.15, "isotope": "2H", "quadrupole_coupling_size_MHz": 0.268, "highest_NQR_line_MHz": 0.211}, "H2": {"Vzz_1e21_V_per_m2": 3.79, "asymmetry": 0.14, "isotope": "2H", "quadrupole_coupling_size_MHz": 0.262, "highest_NQR_line_MHz": 0.205}}}, "structure": {"cell": {"a": 5.656, "b": 5.832, "c": 6.889, "alpha": 100.8, "beta": 95.12, "gamma": 106.34}, "sites": [["Mg", "2i", 0.1405, 0.2092, 0.1937], ["Mo", "2i", 0.2449, 0.3787, 0.7489], ["O", "2i", 0.1202, 0.1386, 0.8758], ["O", "2i", 0.1428, 0.2687, 0.4944], ["O", "2i", 0.1425, 0.6342, 0.8303], ["O", "2i", 0.4085, 0.0295, 0.2173], ["O", "2i", 0.4243, 0.5292, 0.2066], ["H", "2i", 0.3691, 0.8525, 0.1895], ["H", "2i", 0.424, 0.9057, 0.8126]], "relaxed_in": "r²SCAN", "starting_structure": "a measured one from the Crystallography Open Database"}, "ground_state": {"method": "r²SCAN", "program": "dft", "energy_above_hull_meV_per_atom": 0, "magnetic_order": "none"}, "notes_on_the_results": {"notes": ["Where the asymmetry is near 1, Vzz's sign and axis say little."]}, "run_times": {"this_property": ["r²SCAN single point with electric field gradients (18 atoms, 210 k-points): 9 s on 16 vCPUs (AMD EPYC)."]}}